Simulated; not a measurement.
{"formula": "Al2SiS", "space_group": "I-42d", "property": "Seebeck coefficient against doping and temperature", "of": {"carriers": "holes"}, "method": {"name": "Boltzmann equation at a constant relaxation time, on r²SCAN's bands with spin–orbit coupling", "program": "The DFT code and BoltzTraP2 26.3.1", "known_error": "In our only tests with gaps over 1 eV in r²SCAN, on three oxides and TiCoSb, whose gaps reach 2.2 eV, it fell short of all 14 measured coefficients, typically by a third."}, "notes": ["BoltzTraP2 interpolated the bands from 302 k-points that symmetry leaves distinct, and misses further points near the edges by about 2 meV.", "Each mass is that of one parabolic band with as many holes and the same conductivity or Seebeck coefficient.", "The values without an axis are for grains of all orientations side by side.", "While one sign of carrier conducts, the coefficient depends on how the relaxation time changes with energy, and not on its length. The second set of values has scattering in proportion to the density of states, which in doped crystals missed measurements by more, nearly always falling short, and sometimes had the wrong sign.", "Doping only moves the Fermi level in the static crystal's bands, which is crude at 10²¹ per cm³. Phonon drag and polarons are left out, and whether the crystal can be so doped or so heated isn't calculated.", "The remaining notes are on the crystal's structure and ground state.", "The gap in r²SCAN is typically 20 to 30% too narrow, by our tests."], "caution": "Some of these results are doubtful; see the notes after them.", "structure": {"cell": {"a": 5.545, "c": 11.265}, "sites": [["Al", "8d", 0.2469, 0.25, 0.125], ["Si", "4a", 0, 0, 0], ["S", "4b", 0, 0, 0.5]], "relaxed_in": "r²SCAN", "starting_structure": "a calculated one from the Alexandria database"}, "values": {"net_doping_per_cm3": [1e+18, 1e+19, 1e+20, 1e+21], "seebeck_coefficient_microvolt_per_K": {"300 K": [603, 406, 224, 112], "600 K": [750, 552, 358, 187], "900 K": [808, 615, 418, 229]}, "seebeck_coefficient_with_scattering_by_density_of_states_microvolt_per_K": {"300 K": [519, 322, 136, -7], "600 K": [640, 442, 248, 85], "900 K": [677, 525, 330, 156]}, "seebeck_coefficient_by_axis_microvolt_per_K": {"a": {"300 K": [599, 402, 220, 108], "600 K": [745, 547, 353, 183], "900 K": [806, 613, 416, 228]}, "c": {"300 K": [610, 413, 232, 119], "600 K": [759, 561, 366, 193], "900 K": [812, 618, 420, 230]}}, "conductivity_over_relaxation_time_1e18_per_ohm_m_s": {"300 K": [0.04, 0.4, 3.8, 26], "600 K": [0.025, 0.25, 2.4, 20], "900 K": [0.019, 0.19, 1.9, 18]}, "conductivity_over_relaxation_time_by_axis_1e18_per_ohm_m_s": {"a": {"300 K": [0.039, 0.38, 3.6, 24], "600 K": [0.023, 0.23, 2.2, 18], "900 K": [0.018, 0.17, 1.7, 16]}, "c": {"300 K": [0.043, 0.43, 4.1, 30], "600 K": [0.029, 0.29, 2.8, 24], "900 K": [0.023, 0.23, 2.3, 21]}}, "undoped_seebeck_coefficient_microvolt_per_K": {"900 K": -406}, "undoped_seebeck_coefficient_with_scattering_by_density_of_states_microvolt_per_K": {"900 K": -770}, "undoped_seebeck_coefficient_by_axis_microvolt_per_K": {"a": {"900 K": -437}, "c": {"900 K": -350}}, "undoped_conductivity_over_relaxation_time_1e18_per_ohm_m_s": {"900 K": 0.0022}, "undoped_conductivity_over_relaxation_time_by_axis_1e18_per_ohm_m_s": {"a": {"900 K": 0.0021}, "c": {"900 K": 0.0024}}, "undoped_carriers_of_each_sign_per_cm3": {"900 K": 2.8e+16}, "fermi_level_below_the_valence_band_top_eV": {"300 K": [-0.11, -0.05, 0.02, 0.11], "600 K": [-0.31, -0.19, -0.07, 0.07], "900 K": [-0.54, -0.36, -0.18, 0.01]}, "conductivity_mass_in_electron_masses": {"300 K": [0.7, 0.71, 0.75, 1.1], "600 K": [1.1, 1.1, 1.2, 1.4], "900 K": [1.5, 1.5, 1.5, 1.6]}, "seebeck_mass_in_electron_masses": {"300 K": [2.3, 2.4, 2.5, 4.1], "600 K": [3.7, 3.7, 3.7, 4.3], "900 K": [4.0, 4.0, 4.0, 4.1]}, "highest_power_factor_over_relaxation_time_1e10_W_per_m_K2_s": {"300 K": 32, "600 K": 71, "900 K": 92}, "doping_at_that_power_factor_per_cm3": {"300 K": 1e+21, "600 K": 1e+21, "900 K": 1e+21}, "seebeck_coefficient_at_that_power_factor_microvolt_per_K": {"300 K": 112, "600 K": 187, "900 K": 229}, "gap_of_these_bands_eV": 1.42}, "ground_state": {"method": "r²SCAN", "program": "dft", "energy_above_hull_meV_per_atom": 77, "magnetic_order": "none"}, "notes_on_the_results": {"notes": ["The bands have a gap of 1.42 eV, against a gap of 1.42 eV without spin–orbit coupling.", "Within 0.3 eV of their top, the valence bands have maxima at a point near k = (0.36, 0.36, 0) (4 valleys), at the zone-boundary point k = (0.5, 0.5, 0) (2 valleys, in one spin–orbit branch, 0.08 eV lower), at a point near k = (0.32, 0, 0.49) (8 valleys, 0.10 eV lower), at a point near k = (0.17, 0.17, 0.17) (4 valleys, in one spin–orbit branch, 0.21 eV lower) and further off at other points. Here k is in the reciprocal axes of the conventional cell. Valleys with a barrier of under 15 meV between them count as one. Where the coupling parts the spins, a valley that is named for a point may lie beside it.", "At 900 K and light doping, the undoped crystal's own electrons and holes shrink the second set's values, which then hang on the gap.", "The undoped values hang on the gap, and the coefficient above all on the assumption that electrons and holes have the same relaxation time. At 900 K they hold only for a perfect crystal, since a real one's defects can outnumber so few carriers. At 300 and 600 K the gap is too wide for the sums to give them.", "The highest power factor is sought among the dopings of 10¹⁷ to 10²¹ per cm³ that give the coefficient the carriers' own sign, and leave the Fermi level within 0.5 eV of the gap. At 300, 600 and 900 K it is still rising at one of those limits."]}, "run_times": {"this_property": ["r²SCAN+SOC single point with band energies, 3 runs (8 atoms, 75 k-points): from 8 s (bands at 30 k-points) to 19 s (bands at 151 k-points) on 16 vCPUs (AMD EPYC), summing to 43 s.", "r²SCAN+SOC single point with band energies (8 atoms, 75 k-points, bands at 8 k-points): 10 s on 4 vCPUs (AMD EPYC).", "BoltzTraP2, band interpolation and Boltzmann transport (8 atoms, 18 bands, 302 irreducible k-points): 14 s on 4 vCPUs (Intel Xeon).", "BoltzTraP2, band interpolation and search for valleys (8 atoms, 18 bands, 302 irreducible k-points): 13 s on 4 vCPUs (Intel Xeon).", "Together these used 14 vCPU-minutes."]}}